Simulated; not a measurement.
{"material": "amorphous SiO₂/largely crystalline HfO₂ with an oxide layer of 75% Sr and 25% Ba", "family": "dipole layers between amorphous silica and largely crystalline hafnia", "design": {"dopant": "Ba", "codopant": "Sr", "share": 75}, "added_cations_1e14_per_cm2": {"Ba": 1.81, "Sr": 5.44}, "method": "Learned potentials made this structure. NEP89 quenched the two films, and PET-MAD relaxed them, and then, with every mass set to 25 u, melted the middle of the stack at 5000 K, held it at 3200 K for 4.5 ps, cooled it to 1400 K in 9 ps and then to 100 K, and relaxed it. r²SCAN at 500 eV (PAW, Γ point, dipole correction) then relaxed it for up to 12 steps, towards 0.12 eV/Å. Atoms tagged 0 stayed where the potentials put them, and those tagged 2 moved as one body. The undoped stacks' and crystalline oxides' values were calculated beforehand in the DFT code, with the same PAW files. A threshold shift is the vacuum step of a blank, which is the same stack with a layer of HfO₂, less this stack's.", "check_against_measurements": "This method missed its check: for six elements, differences between mean shifts were 0.32 V off, where 0.25 was allowed and predicting no change gives 0.44. That supports a large change's direction, and not its size. The other quantities are unchecked. No measured shift was compared for Ba. Measured with Sr alone, in other stacks: the most negative of five caps of unknown dose (Kirsch et al., Applied Physics Letters, 2008), whose shifts were 0.25 to 0.6 V in size (Sivasubramani et al., VLSI Symposium 2007).", "limits": "There is no silicon channel, gate metal or fixed charge, and the layer was put at the interface by hand. The potentials have no explicit long-range electrostatics. PET-MAD's energies favour large dipoles more than r²SCAN's do, so it probably exaggerates differences between layers. The slab's free faces can set its gap. The melt's height is fixed by an assumed volume for each oxide, which the added thickness mostly repeats.", "note": "This is one small glass. Its step scatters from glass to glass by 0.6 to 1.2 V, depending on the layer, so only the mean of many is a prediction. A state's shares are as the DFT code divides it among the atoms, and another division would give other shares.", "zero_of_the_shifts": "The blank only adds HfO₂ to HfO₂, which should shift nothing, yet its vacuum step lies 0.26 ± 0.05 V from that of the stack with no layer, for an unknown cause. So the zero of these shifts is unsure by about that much, and those from the blank were mostly more negative than the measured ones.", "threshold_shift_of_all_cells_V": {"mean": -1.08, "standard_error": 0.088, "cells": 127, "mean_from_the_stack_with_no_layer": -0.823}, "r2SCAN": {"vacuum_step_hafnia_less_silica_eV": -0.462, "slab_gap_eV": 3.151, "highest_filled_state_shares": {"Si": 0.05, "O": 0.94, "Hf": 0.0, "Sr": 0.01, "Ba": 0.0}, "lowest_empty_state_shares": {"Si": 0.0, "O": 0.53, "Hf": 0.46, "Sr": 0.0, "Ba": 0.0}, "threshold_shift_V": -0.699, "largest_force_left_eV_per_angstrom": 0.073, "dopants": {"Ba": {"effective_coordination_number": 4.88, "oxygen_bond_angstrom": 2.637, "share_of_its_oxygens_on_Si": 0.6, "share_of_its_oxygens_on_Hf": 0.5}, "Sr": {"effective_coordination_number": 5.22, "oxygen_bond_angstrom": 2.515, "share_of_its_oxygens_on_Si": 0.46, "share_of_its_oxygens_on_Hf": 0.61}}, "Si_O_Si_bridges": 43, "oxygens_on_one_Si": 10, "O_O_bonds": 0}, "structure_from_the_learned_potentials": {"cell_angstrom": [10.5, 10.5, 30.0], "elements": "Si Si O O Si O Si O Si Si O O O O O O Si O O Si O O Si O O O O O Si O O O O Si O O Si Si O O Si O Si Si O O Si Si O O O O O O Si O O O O O O O Si O O Si O Si Si O O Si O O O O O O Hf O Hf O O O Hf O O O O O O O Hf O O Hf O O O Hf O Hf Hf Hf Hf O Hf O Hf Hf O Hf O O O O O Hf O O Hf Hf O O Hf Hf O O O O O O O O O Hf Hf O O O Hf O Hf Hf Sr Sr Sr O Sr Ba Sr O Ba O O O Sr O O O", "tags": "0101000011100001110111100100111111100110000111000101011000111001111011102221111221112111112212221111212212212112212121122121211112111222112111121111111111111111", "positions_angstrom": [[4.026, 0.804, 6.39], [10.374, 2.731, 14.967], [7.85, 9.579, 5.544], [7.334, 7.2, 10.266], [6.425, 9.243, 6.301], [7.815, 1.216, 8.758], [9.622, 6.257, 6.219], [5.628, 2.714, 9.037], [4.297, 8.096, 10.89], [2.858, 2.567, 11.006], [1.16, 5.66, 12.168], [0.784, 2.546, 5.699], [5.471, 4.987, 5.75], [0.204, 5.222, 5.518], [9.85, 6.064, 7.838], [4.908, 7.642, 9.432], [6.698, 1.706, 9.91], [3.98, 9.636, 11.182], [6.724, 6.075, 7.811], [6.183, 6.591, 9.275], [10.174, 4.444, 9.849], [3.66, 3.859, 10.48], [1.668, 4.318, 13.01], [9.876, 7.841, 5.872], [8.093, 5.905, 5.709], [7.224, 9.718, 14.87], [2.8, 4.302, 5.638], [1.184, 4.244, 7.712], [7.003, 7.44, 11.874], [5.831, 0.262, 12.96], [1.568, 6.208, 9.452], [2.189, 1.91, 9.651], [3.516, 10.266, 13.767], [4.787, 4.033, 9.319], [5.69, 5.21, 9.964], [3.598, 0.368, 7.923], [8.024, 10.09, 8.667], [1.488, 6.741, 10.98], [5.358, 7.581, 12.026], [4.524, 2.376, 6.234], [1.084, 0.961, 6.002], [5.212, 10.276, 5.917], [9.383, 9.387, 6.114], [7.247, 10.102, 13.293], [0.327, 1.445, 14.057], [3.827, 1.603, 11.818], [1.238, 4.073, 6.1], [2.177, 0.593, 8.712], [4.113, 4.438, 7.891], [1.605, 3.09, 11.898], [6.049, 7.687, 5.903], [2.958, 7.288, 11.296], [2.629, 0.649, 5.521], [6.28, 0.244, 10.314], [4.291, 0.156, 12.432], [6.734, 9.429, 7.904], [9.28, 9.691, 7.719], [1.032, 0.646, 7.59], [7.649, 2.655, 10.809], [3.004, 4.362, 13.837], [0.335, 7.894, 10.985], [10.432, 10.447, 5.42], [4.257, 4.004, 6.333], [8.458, 0.671, 13.066], [8.781, 2.908, 14.972], [0.102, 9.47, 10.653], [9.125, 9.863, 10.053], [0.467, 5.274, 8.732], [9.939, 0.198, 13.497], [7.308, 6.186, 12.782], [1.385, 10.011, 9.732], [6.55, 6.152, 6.216], [5.508, 9.848, 23.768], [7.974, 8.429, 22.425], [2.958, 9.972, 23.881], [2.886, 1.518, 18.915], [6.958, 4.831, 15.322], [0.288, 1.24, 21.922], [2.516, 4.897, 19.494], [10.481, 9.999, 23.924], [9.81, 1.425, 23.571], [4.365, 8.73, 17.81], [0.15, 8.206, 21.767], [6.384, 6.986, 18.591], [9.577, 4.762, 23.438], [9.086, 3.001, 19.65], [6.939, 9.497, 17.588], [6.804, 4.427, 17.875], [4.414, 10.143, 19.926], [0.027, 5.055, 21.728], [3.07, 6.629, 23.808], [7.998, 4.577, 22.254], [7.513, 1.676, 19.222], [0.574, 3.088, 23.717], [8.443, 6.455, 23.899], [6.73, 10.033, 22.198], [5.689, 1.542, 18.361], [4.118, 3.708, 19.791], [5.369, 5.212, 21.741], [3.43, 6.922, 17.203], [5.538, 1.373, 21.962], [5.916, 8.854, 19.183], [4.213, 8.311, 23.319], [1.903, 3.084, 22.192], [6.845, 6.227, 16.758], [2.726, 8.338, 21.905], [1.614, 10.035, 22.274], [5.066, 6.674, 16.028], [4.265, 1.125, 23.572], [8.549, 9.268, 16.464], [8.258, 1.652, 17.386], [9.635, 8.104, 23.476], [0.383, 6.515, 23.78], [7.526, 5.983, 20.42], [2.803, 4.876, 21.964], [9.831, 9.224, 18.048], [5.791, 1.815, 24.58], [4.603, 1.75, 19.979], [7.186, 10.366, 20.186], [8.66, 3.035, 24.28], [6.939, 6.403, 22.381], [9.178, 4.879, 20.202], [8.049, 0.945, 22.85], [2.714, 0.182, 16.724], [4.332, 5.012, 23.473], [5.788, 5.024, 19.661], [5.487, 2.291, 15.659], [5.631, 8.293, 21.518], [1.643, 6.57, 20.199], [3.489, 3.089, 23.642], [1.352, 9.857, 20.054], [1.38, 3.401, 20.244], [8.455, 7.319, 16.265], [5.562, 6.841, 23.755], [2.743, 1.22, 22.05], [1.696, 6.539, 22.21], [7.143, 3.031, 16.242], [4.142, 6.115, 19.105], [6.021, 4.368, 24.259], [6.489, 3.056, 20.293], [2.875, 9.973, 18.58], [9.926, 6.198, 18.928], [0.376, 8.097, 19.382], [6.85, 2.882, 23.34], [1.814, 9.33, 14.999], [3.154, 2.682, 16.481], [0.407, 1.684, 18.744], [1.863, 8.119, 18.086], [9.848, 2.154, 9.683], [8.747, 4.332, 12.22], [5.058, 5.599, 13.809], [2.395, 5.024, 17.523], [0.231, 5.778, 16.261], [9.907, 9.653, 14.749], [0.643, 2.842, 16.363], [0.366, 4.049, 14.009], [5.139, 10.394, 15.869], [2.296, 7.104, 15.625], [0.219, 10.208, 12.133], [7.657, 8.811, 12.397]]}, "structure_after_r2SCAN": {"cell_angstrom": [10.5, 10.5, 30.0], "elements": "Si Si O O Si O Si O Si Si O O O O O O Si O O Si O O Si O O O O O Si O O O O Si O O Si Si O O Si O Si Si O O Si Si O O O O O O Si O O O O O O O Si O O Si O Si Si O O Si O O O O O O Hf O Hf O O O Hf O O O O O O O Hf O O Hf O O O Hf O Hf Hf Hf Hf O Hf O Hf Hf O Hf O O O O O Hf O O Hf Hf O O Hf Hf O O O O O O O O O Hf Hf O O O Hf O Hf Hf Sr Sr Sr O Sr Ba Sr O Ba O O O Sr O O O", "tags": "0101000011100001110111100100111111100110000111000101011000111001111011102221111221112111112212221111212212212112212121122121211112111222112111121111111111111111", "positions_angstrom": [[4.026, 0.804, 6.39], [10.316, 2.884, 14.808], [7.85, 9.579, 5.544], [7.315, 7.322, 10.157], [6.425, 9.243, 6.301], [7.815, 1.216, 8.758], [9.622, 6.257, 6.219], [5.628, 2.714, 9.037], [4.287, 8.192, 10.753], [2.79, 2.638, 10.933], [1.2, 5.761, 12.095], [0.784, 2.546, 5.699], [5.471, 4.987, 5.75], [0.204, 5.222, 5.518], [9.85, 6.064, 7.838], [4.865, 7.64, 9.317], [6.701, 1.711, 9.88], [3.994, 9.755, 10.933], [6.724, 6.075, 7.811], [6.166, 6.622, 9.239], [10.183, 4.459, 9.858], [3.638, 3.909, 10.434], [1.646, 4.406, 12.91], [9.876, 7.841, 5.872], [8.093, 5.905, 5.709], [7.206, 10.06, 14.644], [2.8, 4.302, 5.638], [1.184, 4.244, 7.712], [7.004, 7.614, 11.76], [5.841, 0.533, 12.728], [1.566, 6.252, 9.398], [2.134, 1.944, 9.6], [3.639, 10.168, 13.549], [4.802, 4.052, 9.311], [5.698, 5.241, 9.962], [3.598, 0.368, 7.923], [8.024, 10.09, 8.667], [1.499, 6.823, 10.908], [5.358, 7.734, 11.894], [4.524, 2.376, 6.234], [1.084, 0.961, 6.002], [5.212, 10.276, 5.917], [9.383, 9.387, 6.114], [7.249, 10.35, 13.058], [0.332, 1.618, 13.893], [3.735, 1.66, 11.743], [1.238, 4.073, 6.1], [2.177, 0.593, 8.712], [4.113, 4.438, 7.891], [1.54, 3.181, 11.801], [6.049, 7.687, 5.903], [2.953, 7.413, 11.207], [2.629, 0.649, 5.521], [6.313, 0.225, 10.252], [4.318, 0.219, 12.23], [6.734, 9.429, 7.904], [9.28, 9.691, 7.719], [1.032, 0.646, 7.59], [7.606, 2.687, 10.781], [2.983, 4.383, 13.736], [0.316, 7.939, 10.957], [10.432, 10.447, 5.42], [4.257, 4.004, 6.333], [8.504, 0.863, 12.783], [8.728, 3.026, 14.686], [0.114, 9.507, 10.609], [9.135, 9.894, 10.034], [0.467, 5.274, 8.732], [9.936, 0.378, 13.337], [7.335, 6.373, 12.66], [1.413, 9.991, 9.697], [6.55, 6.152, 6.216], [5.413, 10.133, 23.391], [7.879, 8.714, 22.048], [2.864, 10.256, 23.504], [2.785, 1.774, 18.571], [7.094, 5.076, 15.024], [0.179, 1.529, 21.532], [2.411, 5.17, 19.134], [10.386, 10.284, 23.547], [9.715, 1.71, 23.194], [4.265, 8.956, 17.433], [0.05, 8.478, 21.389], [6.255, 7.217, 18.233], [9.482, 5.047, 23.061], [8.974, 3.278, 19.259], [6.813, 9.756, 17.302], [6.76, 4.681, 17.553], [4.332, 10.423, 19.521], [-0.073, 5.336, 21.347], [2.975, 6.914, 23.432], [7.903, 4.862, 21.877], [7.409, 1.944, 18.869], [0.478, 3.373, 23.34], [8.348, 6.74, 23.522], [6.635, 10.318, 21.821], [5.596, 1.878, 17.964], [4.02, 3.979, 19.378], [5.269, 5.489, 21.364], [3.356, 7.146, 16.833], [5.443, 1.658, 21.585], [5.782, 9.074, 18.853], [4.118, 8.596, 22.942], [1.808, 3.369, 21.815], [6.811, 6.475, 16.438], [2.631, 8.623, 21.528], [1.52, 10.32, 21.898], [5.006, 6.785, 15.696], [4.17, 1.41, 23.195], [8.469, 9.585, 16.253], [8.158, 1.813, 17.039], [9.54, 8.389, 23.099], [0.288, 6.799, 23.403], [7.429, 6.28, 20.054], [2.708, 5.161, 21.587], [9.727, 9.576, 17.837], [5.696, 2.1, 24.202], [4.502, 2.026, 19.604], [7.064, 10.656, 19.828], [8.566, 3.319, 23.903], [6.844, 6.688, 22.004], [9.063, 5.147, 19.838], [7.954, 1.23, 22.473], [2.688, 0.466, 16.354], [4.238, 5.297, 23.096], [5.683, 5.3, 19.3], [5.428, 2.664, 15.253], [5.518, 8.581, 21.128], [1.562, 6.86, 19.829], [3.394, 3.374, 23.265], [1.294, 10.124, 19.71], [1.28, 3.672, 19.882], [8.39, 7.638, 16.025], [5.466, 7.126, 23.378], [2.648, 1.505, 21.673], [1.601, 6.824, 21.833], [7.088, 3.274, 15.943], [4.022, 6.4, 18.768], [5.926, 4.652, 23.882], [6.384, 3.327, 19.95], [2.791, 10.229, 18.192], [9.837, 6.465, 18.58], [0.3, 8.374, 19.052], [6.755, 3.167, 22.963], [1.783, 9.525, 14.713], [3.072, 2.967, 16.177], [0.304, 1.868, 18.526], [1.739, 8.396, 17.683], [9.837, 2.165, 9.728], [8.658, 4.424, 12.178], [5.071, 5.607, 13.566], [2.293, 5.289, 17.168], [0.115, 6.071, 15.953], [9.861, 9.853, 14.583], [0.526, 3.003, 16.222], [0.333, 4.204, 13.886], [5.107, 10.714, 15.606], [2.219, 7.296, 15.265], [0.281, 10.313, 12.042], [7.64, 8.994, 12.259]]}, "run_times": ["melt and quench of 2 cells with the learned potential PET-MAD, 64 runs (160 atoms): 2,636 to 7,212 s each on 4 vCPUs (AMD EPYC, Intel Xeon).", "r²SCAN relaxation, 127 runs (160 atoms): 93 to 1,221 s each on 16 vCPUs (AMD EPYC, Intel Xeon).", "HSE06 single point, 4 runs (160 atoms): 686 to 1,504 s each on 16 vCPUs (AMD EPYC, Intel Xeon)."]}